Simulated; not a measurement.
{"formula": "RbMgRhF6", "space_group": "Imma", "property": "band gap under pressure", "method": {"name": "r²SCAN, from cells of slightly less and more volume with the shape and atoms relaxed, at 0 K", "program": "dft", "known_error": "In our tests of r²SCAN on nine mostly stiff crystals without moments, the gap's dE/d ln V was on average 1.0 eV from the measured one and its dE/dP 7 meV per GPa, though a soft crystal's error per GPa can be many times that."}, "notes": ["The remaining notes are on the crystal's structure and ground state.", "In our tests on compounds of Rh, Ir, Pd, Pt or Au with oxygen or a halogen, the gap in r²SCAN was typically 30 to 50% narrower than HSE06's, which may itself be too wide."], "structure": {"cell": {"a": 7.206, "b": 7.247, "c": 10.395}, "sites": [["Rb", "4e", 0, 0.25, 0.6558], ["Mg", "4a", 0, 0, 0], ["Rh", "4c", 0.25, 0.25, 0.25], ["F", "4e", 0, 0.25, 0.3308], ["F", "4e", 0, 0.25, 0.9394], ["F", "16j", 0.1984, 0.0464, 0.1293]], "relaxed_in": "r²SCAN", "starting_structure": "a calculated one from the Alexandria database"}, "values": {"gap_slope_with_pressure_meV_per_GPa": 62.6, "gap_slope_with_log_volume_eV": -3.07, "least_direct_gap_slope_with_log_volume_eV": -3.09, "hydrostatic_bulk_modulus_GPa": 49.1}, "ground_state": {"method": "r²SCAN", "program": "dft", "energy_above_hull_meV_per_atom": 0, "band_gap_eV": 1.87, "magnetic_order": "none"}, "notes_on_the_results": {"notes": ["With 2% less and more volume (steps of 0.02 in ln V), and the shape and atoms relaxed, the pressure changes by +1.03 and −0.94 GPa, which is a bulk modulus of 49.1 GPa. Each 1% of volume changes a by 0.39%, b by 0.19% and c by 0.42%.", "The r²SCAN gap changes by +61 meV when squeezed and by −62 meV when stretched, so dE/d ln V is −3.07 eV and dE/dP is 62.6 meV per GPa.", "The least direct gap changes by +61 meV when squeezed and by −62 meV when stretched, so its dE/d ln V is −3.09 eV and its dE/dP is 62.9 meV per GPa."]}, "run_times": {"this_property": ["r²SCAN relaxation in a fixed cell, 6 runs (18 atoms, 5×5×5 k-mesh): from 12 s (2 steps) to 31 s (5 steps) on 16 vCPUs (Intel Xeon), summing to 2.0 min.", "r²SCAN single point with band energies (18 atoms, 48 k-points, bands at 38 k-points): 12 s on 4 vCPUs (Intel Xeon).", "r²SCAN single point with band energies, 2 runs (18 atoms, 48 k-points, bands at 38 k-points): 8 to 13 s each on 16 vCPUs (Intel Xeon).", "Together these used 38 vCPU-minutes."]}}